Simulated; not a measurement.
{"formula": "Ag5AuSe4", "space_group": "C2/m", "property": "electric field gradients and quadrupole couplings", "method": {"name": "r²SCAN", "program": "dft", "known_error": "These runs use's own PAW data, which differ from the ground state's."}, "notes": ["The gradients are for atoms at rest. Vzz is the tensor's principal value of largest size. A coupling is the size of eQVzz/h, for the isotope's tabulated quadrupole moment Q (Stone, IAEA, INDC(NDS)-0833, 2021). A site's number counts its element's sites in the structure's order.", "Spin–orbit coupling is left out, which can move the gradients at and beside Au. In our tests it moved some heavy elements' by next to nothing, and Bi's in Bi₂Se₃ by over half.", "The remaining notes are on the crystal's structure and ground state.", "r²SCAN puts Cu's and Ag's filled d levels too high, so such a compound's gap is typically 0.6 to 1.1 eV too narrow, and can close."], "caution": "Some of these results are doubtful; see the notes after them.", "structure": {"cell": {"a": 17.826, "b": 3.956, "c": 6.37, "beta": 107.3}, "sites": [["Ag", "2a", 0, 0, 0], ["Ag", "4i", 0.2908, 0, 0.9163], ["Ag", "4i", 0.3095, 0, 0.3834], ["Au", "2c", 0, 0, 0.5], ["Se", "4i", 0.1523, 0, 0.275], ["Se", "4i", 0.4375, 0, 0.2563]], "relaxed_in": "r²SCAN", "starting_structure": "a calculated one from the Alexandria database"}, "values": {"sites": {"Ag1": {"Vzz_1e21_V_per_m2": -5.94, "asymmetry": 0.09}, "Ag2": {"Vzz_1e21_V_per_m2": 5.82, "asymmetry": 0.85}, "Ag3": {"Vzz_1e21_V_per_m2": -4.38, "asymmetry": 0.94}, "Au": {"Vzz_1e21_V_per_m2": 16.0, "asymmetry": 0.65, "Vzz_axis": "at 88° to its shortest bond (to Se)", "isotope": "197Au", "quadrupole_coupling_size_MHz": 212, "highest_NQR_line_MHz": 113}, "Se1": {"Vzz_1e21_V_per_m2": 16.5, "asymmetry": 0.6}, "Se2": {"Vzz_1e21_V_per_m2": -20.5, "asymmetry": 0.09}}}, "ground_state": {"method": "r²SCAN", "program": "dft", "energy_above_hull_meV_per_atom": 69, "magnetic_order": "none"}, "notes_on_the_results": {"notes": ["By Löwdin's projections in the DFT code, Au's d orbitals hold 9.53 electrons, and dxy + dx²−y² − (dxz + dyz)/2 − dz² is −0.31, with z along the axis of Vzz. These counts move charge from anions to cations, so they compare only between sites with like neighbours, and to about 0.03 electron. A positive imbalance makes Vzz more positive, but uneven p orbitals, which aren't counted, often outweigh it.", "The gradient at Au is less sure than the known error says. Those of linear gold(I) were 11 to 38% too small, and those of square-planar gold(III) up to 1.9 mm/s off, most of all where the measured one is near zero.", "At Ag1, Ag2, Ag3, Se1 and Se2, a coarser mesh of k-points may change the gradient by up to a quarter, or by 0.04 × 10²¹ V/m² where it is small.", "Where the asymmetry is near 1, Vzz's sign and axis say little."]}, "run_times": {"this_property": ["r²SCAN single point with electric field gradients (10 atoms, 2,112 k-points): 97 s on 16 vCPUs (Intel Xeon).", "r²SCAN single point with electric field gradients on a coarser k-mesh as a check (10 atoms, 972 k-points): 32 s on 16 vCPUs (Intel Xeon).", "r²SCAN single point (10 atoms, 441 k-points): 25 s on 16 vCPUs (AMD EPYC).", "Together these used 41 vCPU-minutes."]}}